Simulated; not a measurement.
{"formula": "C28H22Cl2N2", "space_group": "P-1", "property": "refractive index and optical absorption", "method": {"name": "r²SCAN+rVV10 by independent particles, moved to HSE06's gap, without excitons, local fields, phonons or spin–orbit coupling", "program": "dft", "known_error": "In our tests on three crystals of molecules or rare-gas atoms the refractive index was 6 to 9% too high, partly because their relaxed cells are denser than the measured ones."}, "notes": ["Local fields, which are strong in a molecule or a molecular ion, would lower the index most along its bonds, and can halve the birefringence.", "The onsets rest on HSE06's gap, which is too narrow in such crystals, and leave out excitons, which lower a real edge and so take back much of that error, or reverse it. In our two tests, that gap lay 0.3 and 0.4 eV above the measured edge of absorption.", "Coordinates of k are in the reciprocal axes of the conventional cell."], "caution": "The crystal's structure or ground state is in some doubt; see the notes after the results.", "values": {"refractive_index_at_long_wavelengths": 2.08, "electronic_permittivity": 4.32, "refractive_index_at_589_nm": 3.26, "refractive_index_at_589_nm_by_polarisation": {"at 42° from a": 1.71, "at 28° from b": 2.25, "at 47° from c": 4.89}, "birefringence_at_long_wavelengths": 0.793, "birefringence_at_589_nm": 3.18, "abbe_number": null, "onset_of_direct_absorption_at_1_per_μm_eV": 2.17, "onset_above_band_gap_eV": 0.25, "onset_of_direct_absorption_at_10_per_μm_eV": 2.17, "direct_absorption_at_589_nm_per_μm": 0, "efficiency_of_an_ideal_solar_cell_0.5_μm_thick_by_direct_absorption_percent": 10.2}, "structure": {"cell": {"a": 4.879, "b": 8.049, "c": 13.5, "alpha": 88.99, "beta": 89.2, "gamma": 80.73}, "sites": [["C", "2i", 0.0422, 0.363, 0.163], ["C", "2i", 0.0562, 0.8849, 0.9217], ["C", "2i", 0.0453, 0.2457, 0.5801], ["C", "2i", 0.0994, 0.7698, 0.8422], ["C", "2i", 0.1331, 0.6138, 0.3884], ["C", "2i", 0.1379, 0.1433, 0.0009], ["C", "2i", 0.1886, 0.9295, 0.3186], ["C", "2i", 0.191, 0.0284, 0.9219], ["C", "2i", 0.2408, 0.3871, 0.0895], ["C", "2i", 0.2869, 0.2801, 0.0114], ["C", "2i", 0.3407, 0.633, 0.3201], ["C", "2i", 0.3712, 0.7924, 0.282], ["C", "2i", 0.3889, 0.0475, 0.8422], ["C", "2i", 0.4207, 0.1913, 0.7941], ["H", "2i", 0.0092, 0.445, 0.2263], ["H", "2i", 0.1116, 0.4895, 0.4161], ["H", "2i", 0.1553, -0.0137, 0.598], ["H", "2i", 0.1946, 0.0591, 0.2976], ["H", "2i", 0.216, 0.247, 0.5276], ["H", "2i", 0.2403, 0.7892, 0.7818], ["H", "2i", 0.2846, 0.3077, 0.8121], ["H", "2i", 0.3629, 0.4875, 0.0963], ["H", "2i", 0.4495, 0.2944, 0.9585], ["H", "2i", 0.4802, 0.5215, 0.2962], ["H", "2i", 0.4816, 0.0683, 0.1808], ["N", "2i", 0.0093, 0.0941, 0.6158], ["Cl", "2i", 0.4276, 0.7792, 0.6028]], "relaxed_in": "r²SCAN+rVV10", "starting_structure": "a measured one from the Crystallography Open Database"}, "ground_state": {"method": "r²SCAN+rVV10", "program": "dft", "energy_above_hull_meV_per_atom": 204, "magnetic_order": "none"}, "notes_on_the_results": {"notes": ["Every transition is moved up by 0.50 eV, which makes the least direct gap 2.17 eV, as in HSE06. The band gap in HSE06 is 1.92 eV, and without phonons nothing is absorbed between the two.", "The transition across r²SCAN+rVV10's least direct gap, at the zone-boundary point k = (0.5, 0, 0), is weak: its Kane energy 2|p|²/m is 0.99 eV, as a mean over polarisations. The first transition at that point whose mean Kane energy is 1 eV or more lies 1.81 eV higher. But absorption is strong just above that gap, so the transition across the least direct gap doesn't describe the edge.", "Some polarisation reaches 1 per μm at 2.17 eV, and each has done so by 2.92 eV. But they don't all reach it at once until 3.12 eV.", "Up to 9 eV, the mean ε₂, smoothed by 0.1 eV, has 5 peaks, of which the lowest in energy and the most prominent are 8.5 at 2.2 eV, 5.9 at 4.0 eV, 2.6 at 6.1 eV and 1.5 at 7.9 eV.", "The mean index doesn't rise from 656 nm to 486, where it is 2.51 and 1.51, so it has no Abbe number.", "Sunlight (AM1.5G) offers 16.5 mA/cm² above the band gap of 1.92 eV, of which a film 500 nm thick on a mirror, with no reflection at its front, absorbs 6.9 by direct transitions. With only the radiative loss of a perfect absorber with that gap, a film's efficiency would be 10.2%.", "The remaining notes are on the crystal's structure and ground state.", "Its volume ends 5% smaller than in the measured structure from which it began. The calculation leaves out thermal and zero-point expansion.", "In our tests on crystals of molecules, so narrow a gap in r²SCAN+rVV10 was typically 25 to 40% narrower than HSE06's, which may itself be too narrow."]}, "run_times": {"this_property": ["HSE06 single point with band energies (54 atoms, 30 k-points, bands at 7 k-points): 33 s on 32 vCPUs (Intel Xeon).", "r²SCAN+rVV10 single point with independent-particle optics (54 atoms, 36 k-points, 208 bands, k·p interpolation between the k-points): 38 s on 16 vCPUs (Intel Xeon).", "r²SCAN+rVV10 single point with independent-particle optics (54 atoms, 36 k-points, 1 k-point for the optics, 70 empty bands): 24 s on 16 vCPUs (AMD EPYC).", "Together these used 34 vCPU-minutes."]}}